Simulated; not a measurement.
{"formula": "Rb2MnCrS4", "space_group": "Fddd", "property": "orbital make-up of the electronic states", "method": {"name": "r²SCAN+rVV10, with Löwdin's projections of the states", "program": "our DFT code", "known_error": "In our tests on 61 crystals, our DFT code and VASP agreed within 0.05 eV on a centre and 1 point on a share nine times in ten, but another choice of orbitals often changes a share by 10 to 60% of itself, and typically moves a centre by 0.1 eV, or by 0.3 for an early metal's d and 0.7 for a metal's p."}, "notes": ["Our DFT code projects the states on free atoms' orbitals, made orthogonal by Löwdin's method, and our own script averages over energy, so counts and shares are approximate.", "A shell's centre is the mean energy of the middle 80% of its filled states, over all its element's atoms, and its marks are the means around their 10% and 90% points. Its count includes its share of the bonds, so a formally empty shell has one too.", "Energies are from the valence-band top, and states are counted down to −12 eV, or −17 for Rb 4p, Cr 3d and S 3p. A shell may have gaps between its marks, so its centre is a mean and needn't be a level. Weight in a distant band can pull a mark far out, and the centre too.", "The shares of the highest filled and the lowest empty state are means over any states that are degenerate with them. Those within 0.3 eV can differ, since a flatter band nearby can outweigh that state.", "The rest of the states lies in shells that aren't named, such as most elements' outer s, or in no orbital, as between the atoms. Most metals' empty p shells aren't projected on, so their neighbours' counts and shares take in part of that weight.", "These states are calculated without spin–orbit coupling, which would split Rb 4p.", "The remaining notes are on the crystal's structure and ground state.", "Without a U, the gap in r²SCAN+rVV10 of a compound with moments on an open d shell can be several times too narrow.", "r²SCAN+rVV10 can choose the wrong magnetic order, or give one to a crystal that really has none."], "caution": "The crystal's structure or ground state is in some doubt; see the notes after the results.", "values": {"filled_shells": {"Rb 4p": {"electrons_per_atom": 6.0, "centre_eV": -10.89, "lower_mark_eV": -11.0, "upper_mark_eV": -10.8}, "Mn 3d": {"electrons_per_atom": 5.3, "centre_eV": -2.76, "lower_mark_eV": -4.1, "upper_mark_eV": -0.7}, "Cr 3d": {"electrons_per_atom": 4.9, "centre_eV": -2.75, "lower_mark_eV": null, "upper_mark_eV": -0.6}, "S 3p": {"electrons_per_atom": 4.8, "centre_eV": -2.8, "lower_mark_eV": -4.2, "upper_mark_eV": -0.9}}, "shares_within_0.3_eV_of_the_valence_band_top_percent": {"S 3p": 55, "Cr 3d": 38, "Mn 3d": 3, "the rest": 4}, "shares_within_0.3_eV_of_the_conduction_band_bottom_percent": {"Cr 3d": 45, "Mn 3d": 28, "S 3p": 16, "the rest": 11}, "shares_of_the_highest_filled_state_percent": {"S 3p": 60, "Cr 3d": 33, "Mn 3d": 5, "the rest": 3}, "shares_of_the_lowest_empty_state_percent": {"Cr 3d": 43, "Mn 3d": 27, "S 3p": 17, "the rest": 13}}, "structure": {"origin_choice": 2, "cell": {"a": 5.649, "b": 13.296, "c": 23.068}, "sites": [["Rb", "16g", 0.125, 0.125, 0.446], ["Mn", "8a", 0.125, 0.125, 0.125], ["Cr", "8b", 0.125, 0.125, 0.625], ["S", "32h", 0.1002, 0.2795, 0.9287]], "relaxed_in": "r²SCAN+rVV10", "starting_structure": "a calculated one from the Alexandria database"}, "ground_state": {"method": "r²SCAN+rVV10", "program": "our DFT code", "energy_above_hull_meV_per_atom": 49, "magnetic_order": "antiferromagnetic", "kind_of_order_is_decided_in_this_method": false}, "notes_on_the_results": {"notes": ["Part of Cr 3d lies far down, among the s bands, which pull its lower mark down to −5.7 eV, so that isn't given as a value.", "The highest energy at which Rb 4p holds most of the states is −10.76 eV, and the next band begins 5.85 eV above that.", "The remaining notes are on the crystal's structure and ground state.", "The magnetic order is undecided, since the lowest states are too close to rank with confidence."]}, "run_times": {"this_property": ["Our DFT code, r²SCAN+rVV10 single point with density of states (32 atoms, 108 k-points, 500-point k-mesh for the density of states, spin-polarised): 3.6 min on 16 vCPUs (AMD EPYC)."]}}